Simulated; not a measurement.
{"formula": "K2LiBS3", "space_group": "C2", "property": "effective masses", "method": {"name": "r²SCAN without spin–orbit coupling or phonons, as the bare bands' conductivity masses, averaged over each edge's carriers at 300 K", "program": "The DFT code and BoltzTraP2 26.3.1"}, "notes": ["A carrier's mass is the harmonic mean over directions.", "The distance to the next band is the least at one k-point, among the states within 0.1 eV of the edge.", "Coordinates of k are in the reciprocal axes of the conventional cell.", "The remaining notes are on the crystal's structure and ground state.", "The gap in r²SCAN is typically 20 to 30% too narrow, by our tests."], "caution": "Some of these results are doubtful; see the notes after them.", "structure": {"cell": {"a": 10.249, "b": 7.662, "c": 8.772, "beta": 104.84}, "sites": [["K", "2a", 0, 0, 0], ["K", "2b", 0, 0.2209, 0.5], ["K", "4c", 0.162, 0.715, 0.6818], ["Li", "4c", 0.1291, 0.4569, 0.979], ["B", "4c", 0.1589, 0.6897, 0.2255], ["S", "4c", 0.0742, 0.4793, 0.2373], ["S", "4c", 0.1443, 0.8757, 0.3474], ["S", "4c", 0.2427, 0.2051, 0.9225]], "relaxed_in": "r²SCAN", "starting_structure": "a calculated one from the Open Quantum Materials Database"}, "values": {"electron_mass_mₑ": 3.2, "electron_masses_by_direction_mₑ": {"at 12° from a": 1.9, "along b": 3.6, "at 12° from the normal to the ab plane": 7.6}, "electron_density_of_states_mass_mₑ": 5.2, "effective_density_of_conduction_states_at_300_K_per_cm3": 3e+20, "conduction_bottom_at": "zone-boundary point k = (1, 0, −0.5)", "distance_to_the_next_conduction_band_eV": 0.2, "hole_mass_mₑ": 3.6, "hole_masses_by_direction_mₑ": {"at 8° from c": 2.0, "along b": 3.5, "at 8° from the normal to the bc plane": 33}, "hole_density_of_states_mass_mₑ": 5.1, "effective_density_of_valence_states_at_300_K_per_cm3": 2.9e+20, "valence_top_at": "zone-boundary point k = (1, 0, 0)", "distance_to_the_next_valence_band_eV": 0.1}, "ground_state": {"method": "r²SCAN", "program": "dft", "energy_above_hull_meV_per_atom": 0, "magnetic_order": "none"}, "notes_on_the_results": {"on_the_method": {"known_error": "We have no test on bands as narrow as its electrons' and holes', whose masses depend strongly on the functional, and whose real carriers often hop as small polarons."}}, "run_times": {"this_property": ["r²SCAN single point with band energies, 4 runs (14 atoms, 30 k-points): from 7 s (bands at 57 k-points) to 68 s (bands at 289 k-points) on 16 vCPUs, summing to 2.1 min.", "r²SCAN single point with band energies, 2 runs (14 atoms, 30 k-points): 12 s (bands at 1 k-point) and 23 s (bands at 21 k-points) on 4 vCPUs (Intel Xeon).", "BoltzTraP2, band interpolation and Boltzmann transport (14 atoms, 4 bands, 327 irreducible k-points): 5 s on 4 vCPUs (AMD EPYC).", "Together these used 36 vCPU-minutes."]}}